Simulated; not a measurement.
{"formula": "Ba2Cu3F10", "space_group": "C2/m", "property": "relaxed structure and formation energy", "method": {"name": "r²SCAN+U (U = 3 eV on Cu)", "program": "dft", "known_error": "On oxides, oxysalts and halides of mono- and divalent Cu in our tests, each left out of the fit of its elements' energies, it missed measured formation enthalpies by 0.02 eV per atom on average. Its competing phases and elements may have used any of our builds. Put on one zero, their energies agreed within 0.13 meV per atom in nine of ten, but about one magnetic run in fifty ended in another state."}, "notes": ["A learned potential took the relaxation's first steps, and DFT finished it. No distortion of lower symmetry was looked for, except any that an order of spins or orbitals brings, so the crystal may be unstable against one.", "The hull is built from a list of measured and predicted phases of these elements, in the same method. Most of those were relaxed by a learned potential and then loosely by DFT, which in a few left the potential's cell as it was.", "The energies of the metals with a U, and of O₂, F₂ and Cl₂, each have a shift that is fitted to measured formation enthalpies.", "A label such as Ba1 counts that element's sites, in the structure's order.", "The formation energy is relative to bcc Ba, Cu's fitted energy and F₂'s fitted energy.", "Our list of phases has no other structure of this formula, so none was compared.", "Its gap is called direct or indirect in the zone of the magnetic cell, which is twice as large as the crystal's primitive cell and folds its bands.", "In our tests on five chlorides and bromides, the gap in r²SCAN with a U was up to 1.5 eV too narrow. We have tested no fluoride, whose gap may be several eV too narrow.", "r²SCAN+U can choose the wrong magnetic order, or give one to a crystal that really has none."], "caution": "Some of these results are doubtful; see the notes after them.", "values": {"formation_energy_eV_per_atom": -2.814, "energy_above_hull_meV_per_atom": 21, "band_gap_eV": 2.36, "gap_is_direct": true, "least_direct_gap_eV": 2.36, "density_g_per_cm3": 5.4, "volume_Å3_per_atom": 13.44, "magnetic_order": "antiferromagnetic", "kind_of_order_is_decided_in_this_method": true, "net_moment_μB_per_formula_unit": 0.0, "dimensions_of_bonding": 3, "is_polar": false, "nearest_neighbours_Å": {"Cu–F": 1.84, "Ba–F": 2.59}, "neighbours": {"Ba1": "12 F at 2.68 to 3.11 Å [BaF₁₂ cuboctahedron; 1 more F at 3.62 Å]", "Ba2": "13 F at 2.59 to 3.20 Å", "Cu1, Cu2 and Cu3": "6 F at 1.84 to 2.12 Å [CuF₆ octahedron, uneven bonds, angles 80 to 104°]", "F1": "2 Cu at 2.11 Å (180° apart) and 4 Ba (2 at 3.04 and 2 at 3.13 Å)", "F2": "2 Cu at 2.10 Å (95° apart) and 2 Ba at 2.68 Å", "F3": "2 Cu at 2.06 Å (92° apart) and 2 Ba at 2.91 and 3.20 Å", "F4": "1 Cu at 1.84 Å and 4 Ba (1 at 2.86, 1 at 2.99 and 2 at 3.14 Å)", "F5": "2 Cu at 1.91 and 1.99 Å (175° apart) and 3 Ba (1 at 3.05 and 2 at 3.11 Å)", "F6": "3 Cu (1 at 1.89 and 2 at 2.12 Å)", "F7": "2 Cu at 1.90 and 2.08 Å (127° apart) and 2 Ba at 2.78 and 2.80 Å", "F8": "1 Cu at 2.04 Å and 3 Ba (1 at 2.59, 1 at 2.69 and 1 at 2.72 Å)"}, "shortest_distances_of_other_pairs_Å": {"Cu–Cu": 2.97, "Ba–Cu": 3.56}, "lowest_mixture_of_other_formulas": [{"formula": "Ba6Cu11F34", "space_group": "P-1", "share_of_atoms": 0.68, "formation_energy_eV_per_atom": -2.725, "structure_is_from": "the Materials Project"}, {"formula": "BaCuF4", "space_group": "Cmc2_1", "share_of_atoms": 0.32, "formation_energy_eV_per_atom": -3.07, "structure_is_from": "the Materials Project"}], "energy_above_that_mixture_meV_per_atom": 21}, "structure": {"cell": {"a": 18.376, "b": 6.197, "c": 7.703, "beta": 113.14}, "sites": [["Ba", "4i", 0.1138, 0, 0.7123], ["Ba", "4i", 0.2131, 0, 0.3094], ["Cu", "4g", 0, 0.2395, 0], ["Cu", "4i", 0.3261, 0, 0.9899], ["Cu", "4i", 0.4234, 0, 0.5396], ["F", "4e", 0.25, 0.25, 0], ["F", "4h", 0, 0.2709, 0.5], ["F", "4i", 0.0264, 0, 0.2008], ["F", "4i", 0.2724, 0, 0.731], ["F", "4i", 0.3696, 0, 0.2595], ["F", "4i", 0.4719, 0, 0.8056], ["F", "8j", 0.1052, 0.2351, 0.0134], ["F", "8j", 0.1566, 0.26, 0.4894]], "relaxed_in": "r²SCAN+U (U = 3 eV on Cu)", "before_relaxation": {"source": "a calculated one from the Alexandria database", "space_group": "C2/m", "cell": {"a": 18.784, "b": 5.997, "c": 8.089, "beta": 111.19}, "sites": [["Ba", "4i", 0.1141, 0, 0.7241], ["Ba", "4i", 0.2155, 0, 0.307], ["Cu", "4g", 0, 0.2474, 0], ["Cu", "4i", 0.3214, 0, 0.9827], ["Cu", "4i", 0.4242, 0, 0.5427], ["F", "4e", 0.25, 0.25, 0], ["F", "4h", 0, 0.2794, 0.5], ["F", "4i", 0.0174, 0, 0.1811], ["F", "4i", 0.2642, 0, 0.7262], ["F", "4i", 0.3623, 0, 0.244], ["F", "4i", 0.478, 0, 0.8201], ["F", "8j", 0.1118, 0.2381, 0.0265], ["F", "8j", 0.1515, 0.2609, 0.4819]]}}, "notes_on_the_results": {"notes": ["Through its 12 F, Ba1 shares faces with 4 Ba and 5 Cu, edges with 1 Ba and 2 Cu, and corners with 5 Ba and 2 Cu. Through its 13 F, Ba2 shares faces with 6 Ba and 4 Cu, edges with 2 Cu, and corners with 5 Ba and 3 Cu. Through its 6 F, Cu1 shares edges with 4 Ba and 2 Cu, and corners with 4 Cu (Cu–F–Cu 127 to 130°). Through its 6 F, Cu2 shares faces with 6 Ba, and corners with 1 Ba and 5 Cu (Cu–F–Cu 127 to 180°). Through its 6 F, Cu3 shares faces with 3 Ba, an edge with 1 Cu, and corners with 4 Ba and 3 Cu (Cu–F–Cu 130 to 175°).", "Occupations of the d shells' natural orbitals, out of 1 for each spin, with U = 3 eV on Cu: Cu1, majority 1.00 × 3, 0.99 × 2 and minority 1.00 × 4, 0.19; Cu2, majority 1.00 × 3, 0.99 × 2 and minority 1.00 × 4, 0.21; Cu3, majority 1.00 × 3, 0.99 × 2 and minority 1.00 × 4, 0.18.", "The electrons with a U may settle in several states, and this is the lowest that a search found in this cell."]}, "run_times": {"relaxation_and_ground_state": ["The learned potential PET-MAD, first guess at the structure, which DFT may not use (30 atoms): 13 s on 4 vCPUs (AMD EPYC).", "r²SCAN+U single point, 57 runs (spin-polarised): from 10 s (30 atoms, 24 k-points, light settings) to 62 s (30 atoms, 120 k-points) on 16 vCPUs (AMD EPYC), summing to 23 min.", "r²SCAN+U single point (30 atoms, 24 k-points, light settings): 14 s on 4 vCPUs (AMD EPYC).", "r²SCAN+U search for the lowest filling of the orbitals (30 atoms, 9 k-points, spin-polarised, light settings): 3.9 min on 4 vCPUs (AMD EPYC).", "r²SCAN+U search for the lowest filling of the orbitals (60 atoms, 5 k-points, spin-polarised, light settings): 20 s on 16 vCPUs (AMD EPYC).", "r²SCAN+U relaxation (30 atoms, 24 k-points, spin-polarised, 8 steps): 37 s on 16 vCPUs (AMD EPYC).", "r²SCAN+U single point with band energies, 2 runs (60 atoms, 60 k-points, spin-polarised): 60 s (bands at 10 k-points) and 99 s (bands at 37 k-points) on 16 vCPUs (AMD EPYC).", "Together these used 7.4 vCPU-hours."]}}